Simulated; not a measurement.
{"formula": "MgVO(AsO4)", "space_group": "P2_12_12_1", "property": "band gap", "method": {"name": "HSE06, without phonons or spin–orbit coupling", "program": "dft", "known_error": "In our tests on seven magnetic oxides of Ti or V, HSE06's gap was 0.9 to 2.2 eV wider than the measured one."}, "notes": ["Whether the gap is direct is judged in the zone of the magnetic cell, which is twice as large as the crystal's primitive cell and folds its bands.", "Excitations within a partly filled d shell can absorb light far below this gap.", "The remaining notes are on the crystal's structure and ground state.", "r²SCAN can choose the wrong magnetic order, or give one to a crystal that really has none."], "caution": "The crystal's structure or ground state is in some doubt; see the notes after the results.", "values": {"band_gap_eV": 3.11, "gap_type": "direct", "least_direct_gap_eV": 3.11}, "structure": {"cell": {"a": 6.031, "b": 8.139, "c": 8.254}, "sites": [["Mg", "4a", 0.1242, 0.162, 0.3217], ["V", "4a", 0.2417, 0.7566, 0.4915], ["As", "4a", -0.0014, 0.076, 0.6909], ["O", "4a", -0.0009, 0.1507, 0.1058], ["O", "4a", 0.011, 0.3824, 0.8862], ["O", "4a", 0.0256, 0.2109, 0.5403], ["O", "4a", 0.2381, 0.6257, 0.7112], ["O", "4a", 0.2207, 0.0649, 0.8196]], "relaxed_in": "r²SCAN", "starting_structure": "a calculated one from the Materials Project"}, "ground_state": {"method": "r²SCAN", "program": "dft", "energy_above_hull_meV_per_atom": 167, "band_gap_eV": 0.86, "magnetic_order": "antiferromagnetic"}, "notes_on_the_results": {"notes": ["The remaining notes are on the crystal's structure and ground state.", "In its magnetic order, a distortion shifts atoms by up to 0.03 Å, which is averaged out in the structure that is given."]}, "run_times": {"this_property": ["HSE06 single point with band energies (64 atoms, 8 k-points, bands at 5 k-points, spin-polarised): 7.8 min on 32 vCPUs (Intel Xeon)."]}}